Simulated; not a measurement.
{"formula": "Ba2SrBN3", "space_group": "P4/mmm", "property": "effective masses", "method": {"name": "r²SCAN without spin–orbit coupling or phonons, as the bare bands' conductivity masses, averaged over each edge's carriers at 300 K", "program": "The DFT code and BoltzTraP2 26.3.1", "known_error": "In our tests against HSE06 with spin–orbit coupling, r²SCAN's mean masses were 8% off for the electrons of 12 semiconductors and 13% off for the holes of nine, which were mostly too light."}, "notes": ["A carrier's mass is the harmonic mean over directions.", "The distance to the next band is the least at one k-point, among the states within 0.1 eV of the edge.", "The remaining notes are on the crystal's structure and ground state.", "The gap in r²SCAN is typically 20 to 30% too narrow, by our tests."], "values": {"electron_mass_mₑ": 0.47, "electron_masses_by_direction_mₑ": {"in the ab plane": 0.35, "along c": 1.3}, "electron_density_of_states_mass_mₑ": 0.53, "effective_density_of_conduction_states_at_300_K_per_cm3": 9.8e+18, "conduction_bottom_at": "Γ", "distance_to_the_next_conduction_band_eV": 0.64, "hole_mass_mₑ": 0.79, "hole_masses_by_direction_mₑ": {"in the ab plane": 4.5, "along c": 0.3}, "hole_density_of_states_mass_mₑ": 1.7, "effective_density_of_valence_states_at_300_K_per_cm3": 5.5e+19, "valence_top_at": "M", "distance_to_the_next_valence_band_eV": 0.75}, "structure": {"cell": {"a": 4.027, "c": 8.561}, "sites": [["Ba", "2g", 0, 0, 0.2906], ["Sr", "1c", 0.5, 0.5, 0], ["B", "1d", 0.5, 0.5, 0.5], ["N", "1a", 0, 0, 0], ["N", "2h", 0.5, 0.5, 0.342]], "relaxed_in": "r²SCAN", "starting_structure": "a calculated one, made by putting other elements into a structure from the Materials Project or the Crystallography Open Database and relaxing it with the learned potential PET-OMat"}, "ground_state": {"method": "r²SCAN", "program": "dft", "energy_above_hull_meV_per_atom": 11, "magnetic_order": "none"}, "run_times": {"this_property": ["r²SCAN single point with band energies, 2 runs (7 atoms, 64 k-points): 9 s (bands at 50 k-points) and 28 s (bands at 224 k-points) on 4 vCPUs (AMD EPYC).", "r²SCAN single point with band energies, 4 runs (7 atoms, 64 k-points): from 5 s to 11 s (both of those: bands at 320 k-points) on 16 vCPUs (AMD EPYC), summing to 34 s.", "BoltzTraP2, band interpolation and Boltzmann transport (7 atoms, 5 bands, 732 irreducible k-points): 32 s on 4 vCPUs (Intel Xeon).", "Together these used 14 vCPU-minutes."]}}